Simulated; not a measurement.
{"formula": "Sc3Rh4Sn", "space_group": "R-3m", "property": "relaxed structure and formation energy", "method": {"name": "r²SCAN", "program": "dft", "known_error": "On alloys and other crystals with few anions or none in our tests, it missed measured formation enthalpies by 0.05 eV per atom and volumes by 1.5% on average. Its competing phases and elements may have used any of our builds. Put on one zero, their energies agreed within 0.13 meV per atom in nine of ten, but about one magnetic run in fifty ended in another state."}, "notes": ["A learned potential took the relaxation's first steps, and DFT finished it. No distortion of lower symmetry was looked for, except any that an order of spins or orbitals brings, so the crystal may be unstable against one.", "The values with spin–orbit coupling rest on a further run, with no atom moved. All the others leave it out.", "The hull is built from a list of measured and predicted phases of these elements, in the same method. Most of those were relaxed by a learned potential and then loosely by DFT, which in a few left the potential's cell as it was.", "In our tests the cohesive energies of 22 transition metals missed by 0.4 eV per atom on average, and a compound carries its elements' errors in proportion.", "The states at the Fermi level are averaged over about 0.1 eV.", "A label such as Sc1 counts that element's sites, in the structure's order.", "The formation energy is relative to hcp Sc (ferromagnetic in r²SCAN, unlike the real metal; the moments lower that metal by about 40 meV per Sc atom), fcc Rh and grey Sn.", "Our list of phases has no other structure of this formula, so none was compared.", "r²SCAN puts grey tin, the reference for Sn, about 0.1 eV per atom too far below white tin, the metal (against the real difference in Mehl et al., arXiv:2010.07168). So a metal's formation energy can be about 0.1 eV too high for each Sn atom, as our fit to measured intermetallics also finds, with a wide scatter. That changes its energy above the hull only where elemental Sn is a competing phase."], "caution": "Some of these results are doubtful; see the notes after them.", "values": {"formation_energy_eV_per_atom": -0.991, "energy_above_hull_meV_per_atom": 17, "cohesive_energy_eV_per_atom": 5.63, "band_gap_eV": 0.0, "states_at_fermi_level_per_eV_per_atom": 0.76, "unenhanced_sommerfeld_coefficient_mJ_per_K2_per_mol_of_atoms": 1.8, "density_g_per_cm3": 8.38, "volume_Å3_per_atom": 16.48, "magnetic_order": "none", "formation_energy_with_spin_orbit_eV_per_atom": -0.987, "band_gap_with_spin_orbit_eV": 0.0, "states_at_fermi_level_with_spin_orbit_per_eV_per_atom": 0.76, "dimensions_of_bonding": 3, "is_polar": false, "nearest_neighbours_Å": {"Sc–Rh": 2.74, "Rh–Sn": 2.79}, "neighbours": {"Sc1": "8 Rh (2 at 2.74 and 6 at 2.77 Å) and 6 Sc at 3.23 Å", "Sc2": "8 Rh at 2.75 to 2.81 Å, 3 Sn at 3.18 Å and 3 Sc at 3.23 Å", "Rh1": "5 Sc (1 at 2.74, 3 at 2.75 and 1 at 2.78 Å), 3 Sn at 2.79 Å and 6 Rh (3 at 3.19 and 3 at 3.25 Å)", "Rh2": "7 Sc (3 at 2.77, 3 at 2.79 and 1 at 2.81 Å), 1 Sn at 2.80 Å and 6 Rh at 3.19 Å", "Sn": "8 Rh (6 at 2.79 and 2 at 2.80 Å) and 6 Sc at 3.18 Å"}, "lowest_mixture_of_other_formulas": [{"formula": "ScRh", "space_group": "Pm-3m", "share_of_atoms": 0.5, "formation_energy_eV_per_atom": -1.075, "structure_is_from": "the Materials Project"}, {"formula": "ScRh2Sn", "space_group": "I4/mmm", "share_of_atoms": 0.5, "formation_energy_eV_per_atom": -0.942, "structure_is_from": "OQMD"}], "energy_above_that_mixture_meV_per_atom": 17}, "structure": {"cell": {"a": 4.53, "c": 22.257}, "sites": [["Sc", "3a", 0, 0, 0], ["Sc", "6c", 0, 0, 0.2482], ["Rh", "6c", 0, 0, 0.1232], ["Rh", "6c", 0, 0, 0.3744], ["Sn", "3b", 0, 0, 0.5]], "relaxed_in": "r²SCAN", "before_relaxation": {"source": "a calculated one from the Alexandria database", "space_group": "R-3m", "cell": {"a": 4.56, "c": 22.396}, "sites": [["Sc", "3a", 0, 0, 0], ["Sc", "6c", 0, 0, 0.2483], ["Rh", "6c", 0, 0, 0.1229], ["Rh", "6c", 0, 0, 0.3742], ["Sn", "3b", 0, 0, 0.5]]}}, "notes_on_the_results": {"notes": ["In a separate calculation of its elastic constants at 0 K, a strain lowered the structure's energy, so it came out mechanically unstable. These values are for it undistorted.", "The relaxed crystal is itself among the listed phases, one from Alexandria.", "Weak moments appear on a coarse mesh of k-points, but the finest leaves only a net 0.08 μB in its cell of 8 atoms, which counts as a trace."]}, "run_times": {"relaxation_and_ground_state": ["The learned potential PET-MAD, first guess at the structure, which DFT may not use (8 atoms): 14 s on 4 vCPUs (AMD EPYC).", "r²SCAN single point, 10 runs: from 7 s (8 atoms, 256 k-points, light settings) to 30 s (16 atoms, 128 k-points, spin-polarised, light settings) on 4 vCPUs, summing to 2.5 min.", "r²SCAN single point, 2 runs (8 atoms, 864 k-points, spin-polarised): 15 to 23 s each on 16 vCPUs (AMD EPYC).", "r²SCAN relaxation (8 atoms, 256 k-points, spin-polarised, 5 steps): 14 s on 16 vCPUs (AMD EPYC).", "r²SCAN single point with band energies (8 atoms, 392 k-points, bands at 180 k-points): 10 s on 16 vCPUs (AMD EPYC).", "r²SCAN single point with density of states (8 atoms, 196 k-points, 1,568-point k-mesh for the density of states): 12 s on 4 vCPUs (AMD EPYC).", "r²SCAN+SOC single point with density of states (8 atoms, 196 k-points, 1,568-point k-mesh for the density of states): 24 s on 16 vCPUs (AMD EPYC).", "Together these used 35 vCPU-minutes."]}}